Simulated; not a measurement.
{"formula": "CsSO3F", "space_group": "P2_1/c", "property": "effective masses", "method": {"name": "r²SCAN without spin–orbit coupling or phonons, as the bare bands' conductivity masses, averaged over each edge's carriers at 300 K", "program": "The DFT code and BoltzTraP2 26.3.1", "known_error": "We have no test on bands as narrow as its holes', whose masses depend strongly on the functional, and whose real carriers often hop as small polarons, while in our tests the electrons' masses of 12 semiconductors were 8% off HSE06's."}, "notes": ["A carrier's mass is the harmonic mean over directions.", "The distance to the next band is the least at one k-point, among the states within 0.1 eV of the edge.", "A density-of-states mass gives the effective density of states at 300 K, and can lie under the conductivity mass where a band isn't parabolic.", "Values are capped at 50 mₑ. A heavier mass is only rough, and the interpolation's noise can make it far too light.", "Coordinates of k are in the reciprocal axes of the conventional cell.", "The remaining notes are on the crystal's structure and ground state.", "The gap in r²SCAN is typically 20 to 30% too narrow, by our tests."], "caution": "Some of these results are doubtful; see the notes after them.", "values": {"electron_mass_mₑ": 0.53, "electron_masses_by_direction_mₑ": {"at 5° from [101]": 0.5, "along b": 0.54, "at 6° from [10−1]": 0.56}, "electron_density_of_states_mass_mₑ": 0.53, "effective_density_of_conduction_states_at_300_K_per_cm3": 9.6e+18, "conduction_bottom_at": "Γ", "distance_to_the_next_conduction_band_eV": 1.32, "hole_mass_mₑ": 47, "hole_masses_by_direction_mₑ": {"at 5° from c": 23, "along b": "over 50", "at 5° from the normal to the bc plane": "over 50"}, "hole_density_of_states_mass_mₑ": 29, "effective_density_of_valence_states_at_300_K_per_cm3": 3.9e+21, "valence_top_at": "near k = (0, 0.27, 0)", "distance_to_the_next_valence_band_eV": 0.0}, "structure": {"cell": {"a": 7.935, "b": 7.89, "c": 8.14, "beta": 118.2}, "sites": [["Cs", "4e", 0.2358, 0.1096, 0.2419], ["S", "4e", 0.2383, 0.5915, 0.2326], ["O", "4e", 0.0967, 0.7127, 0.1144], ["O", "4e", 0.1855, 0.0094, 0.8492], ["O", "4e", 0.336, 0.4997, 0.149], ["F", "4e", 0.4064, 0.7123, 0.3817]], "relaxed_in": "r²SCAN", "starting_structure": "a calculated one from the Materials Project"}, "ground_state": {"method": "r²SCAN", "program": "dft", "energy_above_hull_meV_per_atom": 0, "magnetic_order": "none"}, "notes_on_the_results": {"notes": ["The valence band comes within 0.02 eV of its top at Γ too.", "Holes, whose edge lies at a point near k = (0, 0.27, 0): 22.8 mₑ at 5° from c, 77 along b and 140 at 5° from the normal to the bc plane, with a harmonic mean of 46.9. Their band comes within 0.02 eV of that edge at Γ, where the gap counts as direct. Their density-of-states mass, with all bands and valleys, is 29.1 mₑ. At the edge's own wavevector, the next band lies 0.02 eV lower. Among the states within 0.1 eV of the edge, that vertical distance falls to zero.", "A check of the slopes at some points suggests that the interpolation makes the holes about 9% too heavy.", "The remaining notes are on the crystal's structure and ground state.", "The crystal's relaxation moved far from the starting structure."]}, "run_times": {"this_property": ["r²SCAN single point with band energies, 5 runs (24 atoms, 3×3×3 k-mesh): from 10 s (bands at 40 k-points) to 28 s (bands at 320 k-points) on 16 vCPUs (AMD EPYC), summing to 1.8 min.", "r²SCAN single point with band energies (24 atoms, 3×3×3 k-mesh, bands at 1 k-point): 18 s on 4 vCPUs (AMD EPYC).", "BoltzTraP2, band interpolation and Boltzmann transport (24 atoms, 5 bands, 254 irreducible k-points): 4 s on 4 vCPUs (AMD EPYC).", "Together these used 29 vCPU-minutes."]}}